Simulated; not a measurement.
{"material": "amorphous Ge₂₈As₂₅Se₂₆S₂₁", "family": "infrared chalcogenide glasses", "design": {"base": "Ge", "second": "As", "second_percent": 25, "third": "Se", "third_percent": 26, "fourth": "S", "fourth_percent": 21}, "nominal_atomic_percent": {"As": 25.0, "Ge": 28.0, "S": 21.0, "Se": 26.0}, "method": "One cell of this glass, which learned potentials quenched from the melt and DFT then relaxed. One cell's values scatter about the glass's. The melts were cooled under a load, which was chosen to bring six trial glasses near their measured densities. So fast a quench leaves more disorder than a real glass has, and the composition may really crystallise or unmix. VASP then calculated the cells in r²SCAN+rVV10 at one k-point, without spin. A cell counts as relaxed if no force is over 0.15 eV/Å. A learned potential proposes how the ions follow a strain or a field, and directions in which it slides are pinned. That can leave one cell's modulus a fifth too high. The moduli are Voigt's averages, an upper bound. Neighbours are counted within 0.4 Å of the sum of their covalent radii but not across four-membered rings, and their means are over the atoms. The mean bond length averages each kind of bond's median. The formation energy is from the elements' crystals and molecules, whose runs had their own cutoff and k-meshes, with no correction. The electrons' responses are plain r²SCAN's. The spectrum is of independent electrons on a finer mesh, with the empty bands raised by HSE06's shift. Tauc's line is fitted where α is 100,000 to 400,000 per cm. The index is at 1550 nm, from that spectrum alone. The index leaves out the defects' absorption, below the Tauc gap or under 0.25 eV in r²SCAN. A nearly gapless cell's index can be a fifth from the others'.", "check_against_measurements": {"summary": "Against measurements on chalcogenide films and glasses, this method's mean error, and its root-mean-square error in a change, were: density 3% low and 4% (32 cases, and 1 with no value); Young's modulus 14% low and 20% (32 cases); index 7% high and 11% (18 cases); dielectric constant κ 4% high and 24% (8 cases, and 2 with no value); Tauc gap 22% low and 29% (27 cases). Over amorphous materials of all sorts, they were 1% high and 2% for 50 bond lengths, and 1% high and 13% for 53 coordination numbers. Between like materials the Tauc gap did no better than predicting no change. There were too few cases to judge dielectric constant κ. No formation energy or thermal conductivity was compared.", "properties": {"density": {"bar": "met", "least_change_taken_as_resolved": "10%"}, "Young's modulus": {"bar": "missed, with an error in a change of 20%, against a bar of 13% and 44% for predicting no change", "least_change_taken_as_resolved": "22%"}, "refractive index": {"bar": "missed, with an error in a change of 11%, against a bar of 3.5% and 22% for predicting no change", "least_change_taken_as_resolved": "13%"}, "mean bond length": {"bar": "missed, with an error in a change of 2.7% among films, against a bar of 2% and 22% for predicting no change", "least_change_taken_as_resolved": "4%"}, "mean coordination number": {"bar": "missed, with an error in a change of 13% (15% among films), against a bar of 10% and 69% for predicting no change", "least_change_taken_as_resolved": "17%"}}, "failed": {"Tauc gap, between like materials": "an error in a change of 29%, against a bar of 9% and 24% for predicting no change"}}, "atoms_in_the_cell": {"As": 26, "Ge": 29, "S": 22, "Se": 27}, "density_g_per_cm3": 4.044, "youngs_modulus_gpa": 24.121, "mean_coordination": 2.808, "mean_bond_length_angstrom": 2.378, "formation_energy_ev_per_atom": -0.123, "static_dielectric_constant": 14.827, "refractive_index": 2.921, "tauc_gap_ev": 1.275, "bulk_modulus_gpa": 18.255, "shear_modulus_gpa": 9.424, "electronic_dielectric_constant": 9.181, "hse06_gap_between_levels_at_gamma_ev": 0.924, "failures": [], "structure_from_the_learned_potential": {"cubic_cell_side_angstrom": 14.036, "positions_angstrom": {"As": [[2.933, 7.014, 13.038], [6.811, 0.807, 0.485], [7.126, 8.429, 1.598], [6.556, 11.648, 9.525], [4.54, 5.935, 0.517], [11.786, 6.604, 9.293], [3.463, 11.946, 10.617], [3.602, 9.495, 10.234], [7.339, 10.289, 6.52], [10.321, 0.579, 13.971], [13.888, 5.339, 6.148], [0.368, 1.993, 8.964], [8.744, 1.43, 7.29], [9.574, 7.366, 7.42], [10.952, 9.123, 6.355], [9.595, 0.856, 11.572], [6.759, 6.723, 13.87], [10.536, 12.679, 5.072], [4.305, 9.014, 12.587], [12.94, 10.08, 10.309], [9.625, 11.067, 7.049], [7.595, 9.799, 4.122], [12.645, 5.167, 12.333], [9.516, 8.776, 1.221], [7.209, 7.856, 7.16], [1.274, 12.004, 9.53]], "Ge": [[0.872, 9.898, 5.716], [1.596, 3.669, 3.542], [7.284, 1.454, 12.162], [9.966, 9.155, 3.731], [0.415, 0.045, 10.535], [3.255, 5.482, 11.142], [12.549, 8.702, 8.248], [12.266, 4.646, 7.901], [4.58, 4.8, 7.932], [9.257, 12.436, 11.54], [1.479, 10.54, 2.179], [4.6, 5.203, 4.999], [7.252, 1.834, 5.315], [10.185, 5.827, 5.644], [7.19, 7.477, 4.75], [13.159, 13.416, 13.483], [4.807, 11.315, 1.757], [5.924, 1.758, 8.948], [3.075, 12.353, 4.656], [13.789, 5.694, 1.446], [8.971, 11.002, 9.542], [5.094, 3.872, 13.333], [11.105, 9.333, 11.759], [11.832, 7.32, 13.266], [13.832, 6.395, 10.582], [1.013, 13.036, 7.307], [12.929, 2.419, 1.824], [2.509, 12.186, 12.927], [9.758, 1.923, 3.52]], "S": [[3.408, 3.404, 11.95], [5.627, 0.671, 10.847], [5.194, 2.244, 0.88], [1.534, 5.3, 9.697], [10.932, 11.279, 3.426], [0.394, 4.687, 13.602], [6.245, 4.579, 6.41], [10.507, 3.877, 6.699], [3.504, 9.576, 2.18], [4.069, 12.885, 0.324], [12.259, 6.473, 5.023], [3.036, 10.425, 5.816], [12.461, 13.404, 11.261], [5.251, 6.902, 3.75], [9.302, 8.948, 10.421], [12.121, 4.436, 2.296], [13.299, 7.8, 0.905], [0.592, 8.402, 7.361], [5.651, 9.6, 9.296], [13.676, 11.685, 6.148], [1.125, 2.214, 1.902], [1.453, 5.81, 2.879]], "Se": [[7.193, 3.822, 12.185], [0.169, 9.096, 3.584], [3.047, 5.979, 6.591], [7.905, 3.054, 8.91], [1.414, 12.719, 3.015], [3.897, 3.228, 3.898], [12.372, 3.016, 9.653], [8.519, 13.784, 4.131], [6.978, 11.737, 11.911], [9.981, 6.568, 0.509], [6.58, 0.179, 7.206], [5.231, 12.575, 3.745], [8.861, 2.198, 1.047], [8.638, 5.726, 3.872], [12.267, 1.98, 13.558], [0.109, 3.117, 5.294], [3.81, 2.606, 8.34], [11.893, 0.746, 3.099], [5.204, 6.035, 9.826], [2.776, 0.115, 6.137], [6.827, 10.646, 0.763], [13.2, 0.441, 7.598], [10.542, 11.234, 13.171], [0.873, 10.671, 13.868], [1.477, 0.362, 12.748], [0.492, 8.582, 11.286], [6.408, 8.088, 11.986]]}}, "structure_relaxed_by_dft": {"cubic_cell_side_angstrom": 14.144, "positions_angstrom": {"As": [[2.994, 7.119, 12.917], [6.767, 0.813, 0.351], [7.018, 8.55, 1.553], [6.429, 11.812, 9.554], [4.498, 5.986, 0.361], [12.004, 6.709, 9.449], [3.697, 12.121, 10.52], [3.691, 9.652, 10.152], [7.506, 10.31, 6.405], [10.517, 0.686, 13.987], [14.061, 5.286, 6.342], [0.37, 1.862, 9.314], [8.788, 1.347, 7.315], [9.677, 7.427, 7.518], [11.111, 9.132, 6.402], [9.68, 0.856, 11.617], [6.766, 6.816, 13.952], [10.688, 12.614, 5.088], [4.413, 9.096, 12.523], [13.135, 10.27, 10.298], [9.772, 11.08, 7.063], [7.868, 9.714, 4.033], [12.843, 5.398, 12.429], [9.427, 8.894, 1.122], [7.325, 7.887, 7.097], [1.368, 12.133, 9.754]], "Ge": [[0.882, 9.918, 5.857], [1.513, 3.707, 3.573], [7.358, 1.513, 12.169], [10.251, 8.986, 3.605], [0.435, 14.089, 10.958], [3.332, 5.557, 11.062], [12.705, 8.781, 8.324], [12.455, 4.654, 8.14], [4.633, 4.839, 7.856], [9.288, 12.539, 11.556], [1.15, 10.76, 2.293], [4.694, 5.172, 4.891], [7.394, 1.726, 5.259], [10.33, 5.779, 5.832], [7.382, 7.416, 4.681], [13.699, 13.549, 14.134], [4.664, 11.478, 1.753], [5.942, 1.805, 8.945], [3.088, 12.353, 4.817], [13.772, 5.807, 1.586], [8.968, 11.13, 9.545], [5.106, 3.924, 13.283], [11.289, 9.55, 11.835], [11.933, 7.529, 13.397], [14.076, 6.635, 10.731], [0.961, 13.072, 7.528], [12.889, 2.551, 1.79], [2.709, 11.954, 13.029], [9.689, 1.823, 3.441]], "S": [[3.416, 3.467, 11.89], [5.699, 0.702, 10.862], [5.241, 2.36, 0.784], [1.568, 5.513, 9.661], [11.079, 11.272, 3.438], [0.369, 4.869, 13.846], [6.304, 4.526, 6.348], [10.646, 3.883, 6.992], [3.185, 9.804, 1.928], [4.142, 13.104, 0.359], [12.428, 6.433, 5.251], [3.059, 10.377, 5.891], [12.752, 13.252, 11.922], [5.501, 6.745, 3.555], [9.577, 9.12, 10.363], [12.138, 4.54, 2.465], [13.203, 7.903, 1.119], [0.639, 8.384, 7.457], [5.791, 9.677, 9.269], [13.768, 11.685, 6.376], [0.98, 2.288, 1.91], [1.367, 5.877, 3.006]], "Se": [[7.21, 3.887, 12.141], [0.103, 9.161, 3.764], [3.161, 6.066, 6.459], [7.941, 3.057, 8.867], [1.36, 12.876, 3.293], [3.832, 3.216, 3.848], [12.535, 3.041, 9.929], [8.584, 13.772, 4.194], [6.992, 11.834, 11.917], [9.902, 6.726, 0.192], [6.588, 0.175, 7.232], [5.231, 12.502, 3.857], [8.852, 2.148, 0.954], [8.88, 5.632, 3.975], [12.21, 2.361, 13.636], [0.103, 3.093, 5.38], [3.815, 2.668, 8.355], [11.874, 0.796, 2.997], [5.275, 6.104, 9.732], [2.846, 14.074, 6.421], [6.628, 10.731, 0.681], [13.321, 0.464, 7.776], [10.451, 11.322, 13.245], [14.048, 11.038, 0.321], [1.788, 0.212, 12.904], [0.584, 8.848, 11.443], [6.523, 8.077, 11.966]]}}, "run_times": ["melt and quench on a learned NEP in LAMMPS, and an anneal on PET-MAD-S 1.6, 6 runs (96 to 104 atoms): 1,099 to 1,202 s each on 4 vCPUs (AMD EPYC).", "r²SCAN+rVV10 relaxation in VASP, 6 runs (96 to 104 atoms): 508 to 1,460 s each on 16 vCPUs (AMD EPYC).", "r²SCAN response to a field in VASP, 3 runs (96 to 104 atoms): 1,895 to 2,577 s each on 16 vCPUs (AMD EPYC, Intel Xeon).", "r²SCAN+rVV10 force constants in VASP, 3 runs (96 to 104 atoms): 514 to 1,035 s each on 16 vCPUs (AMD EPYC).", "r²SCAN+rVV10 elastic constants in VASP, 6 runs (96 to 104 atoms): 827 to 1,537 s each on 16 vCPUs (AMD EPYC).", "HSE06 levels in VASP, 4 runs (96 to 104 atoms): 94 to 220 s each on 16 vCPUs (AMD EPYC, Intel Xeon).", "r²SCAN optical spectrum in VASP, 4 runs (96 to 104 atoms): 440 to 714 s each on 16 vCPUs (AMD EPYC, Intel Xeon).", "r²SCAN response to a field in VASP, with no result: 110 s on 16 vCPUs (AMD EPYC)."]}